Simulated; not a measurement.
{"title": "Diffusion of Ni through hexagonal VN, by N vacancies", "series": ["Guests in hexagonal VN, on the N site", "Ni in conducting nitrides, on a non-metal's site"], "method": "Plane-wave PAW DFT in our DFT code, in a neutral periodic cell of the ideal crystal, of fixed size, at 0 K, with no zero-point energy or spin–orbit coupling. The learned potential PET-OMat-S 1.0 proposed starting structures, and gives none of the values. r²SCAN relaxed them with quicker settings: a 2×2×2 k-mesh, a smearing of 0.2 eV, coarser grids, larger cores for a host's late metals, and plane waves that fade out around 390 eV. r²SCAN's energies are single points at those structures, on a 6×6×6 mesh (interpolated from a coarser one) with that cutoff at 510 eV and a search for lower electronic and magnetic states, and are extrapolated from a smearing of 0.1 eV to none. PBEsol, RPBE and optB86b-vdW gave single points on the coarse mesh, with spin only where r²SCAN has moments and with those structures stretched to each one's own lattice, and take r²SCAN's correction for the mesh. ", "search": "The potential found 12 forms and tried 71 paths between them. r²SCAN then made 11 relaxations, screened the saddles that could matter by single points, and made 6 climbing-image elastic bands, from bent starts. No saddle's vibrations were calculated. The search allows one vacancy, within 4.8 Å of the guest, and at most one host atom on a wrong site, so it leaves out clusters of vacancies. This is diffusion through the perfect lattice, while in a real film grain boundaries are often much faster.", "definitions": "The migration barrier is the highest saddle of the lowest path found on which the guest can travel without end, over the defect's lowest form. The pair has to travel as a whole, so the vacancy must also get round the guest, or leave it and come back. A binding energy is positive where the two attract. The activation energies are the highest saddle over the lone guest on its site, with and without the cost of making the vacancy, and hold at low temperature while few guests are paired. But where a vacancy costs less than the binding energy, most guests on these sites are paired in equilibrium, so the one with equilibrium vacancies counts from the pair, and equals the migration barrier. Clusters aren't allowed for. A guest that prefers another sort of site has to pay that difference too. A removed host atom goes to a reservoir at either of two limits. Each is where the host meets that pure element (body-centred cubic V; N₂ gas) or, if that comes first, where the other element's vacancies cost nothing. Each method has its own limits, which are named as in r²SCAN. These are outer bounds, which ignore antisites, the host's other compounds and any that the guest would form. A relaxation volume is by how much the defect would swell the crystal at a fixed shape (which the bulk modulus also assumes), and directions are on the conventional cell's three axes.", "known_errors": "Against measurements, the main method's activation energies with equilibrium vacancies, taken at a pure element's chemical potential or midway between the two and not at these records' narrower limits, were 51% off on average (2.25 eV, and at worst 101% too high, for Mo in MoSi₂) for 10 cases in TiC, ZrC, NbC, NiAl, MoSi₂, TiSi₂, CoSi₂ and TiN, and 9 were too high. That misses our mark for the values. The other functionals erred alike. The cell's size and the search's limits explain a part. The rest, which wasn't tested, is probably that real samples are off stoichiometry, and diffuse by clusters of defects or along boundaries. So diffusion in a real film may be many decades faster. The barrier wasn't checked apart from the other terms. In tests, a final mesh 1.6 times as dense moved 9 barriers by 0.01 eV on average (0.4% of their size, and 0.03 eV at most), and 21 vacancies' formation energies by 0.03 eV on average (1.4% of their size, and 0.13 eV at most). Cells of twice the size moved 14 barriers by 0.09 eV on average (3.0% of their size, and 0.39 eV at most), and 12 vacancies' formation energies by 0.07 eV on average (2.3% of their size, and 0.29 eV at most). VASP in our DFT code's place moved 7 barriers by 0.01 eV on average (0.3% of their size, and 0.02 eV at most), and 4 vacancies' formation energies by 0.01 eV on average (0.3% of their size, and 0.02 eV at most). The search can miss a lower path or form. Of 53 routes that a test searched again, twice as hard and with other potentials, 4 ended with a saddle or a resting form over 0.1 eV lower, and 2 with one that much higher, by up to 23% of the barrier. Binding energies are less sure in proportion. The denser mesh moved 7 of them by 0.03 eV on average (9% of their size, and 0.06 eV at most), and the larger cells moved 10 by 0.04 eV (10%, and 0.14 eV at most).", "doubts": ["Some of these results are doubtful; see the notes after them."], "host": {"name": "hexagonal VN", "structure": "WC type", "space_group": "P-6m2 (187)", "r²SCAN lattice constants, Å": [2.728, 2.728, 2.633], "r²SCAN bulk modulus, GPa": 359, "supercell": "128 sites, at least 10.53 Å from their images", "formation energy, eV per atom": {"r²SCAN": -1.35, "PBEsol": -1.38, "RPBE": -0.97, "optB86b-vdW": -1.37}, "r²SCAN mean Bader charges, e": {"V": 1.49, "N": -1.49}, "r²SCAN chemical potentials, in eV from the pure elements'": {"V-rich": {"V": 0.0, "N": -2.71}, "N-rich": {"V": -2.71, "N": 0.0}}}, "values": {"migration barrier, eV": {"r²SCAN": 3.42, "PBEsol": 3.0, "RPBE": 2.86, "optB86b-vdW": 2.97}, "vacancy's formation energy, eV": {"against pure N": {"r²SCAN": 3.87, "PBEsol": 3.91, "RPBE": 2.97, "optB86b-vdW": 3.9}, "V-rich": {"r²SCAN": 1.16, "PBEsol": 1.15, "RPBE": 1.02, "optB86b-vdW": 1.16}, "N-rich": {"r²SCAN": 3.87, "PBEsol": 3.91, "RPBE": 2.97, "optB86b-vdW": 3.9}}, "activation energy with equilibrium vacancies, eV": {"V-rich": {"r²SCAN": 3.63, "PBEsol": 3.41, "RPBE": 3.13, "optB86b-vdW": 3.41}, "N-rich": {"r²SCAN": 6.34, "PBEsol": 6.16, "RPBE": 5.07, "optB86b-vdW": 6.15}}, "binding energy of the lowest pair, eV": {"r²SCAN": 0.95, "PBEsol": 0.75, "RPBE": 0.75, "optB86b-vdW": 0.72}, "activation energy at a fixed concentration of vacancies, eV": {"r²SCAN": 2.47, "PBEsol": 2.25, "RPBE": 2.1, "optB86b-vdW": 2.25}, "r²SCAN binding energy of a pair 4.72 Å apart, partly with the quicker settings, eV": 0.12, "the path's highest hop that moves the guest": {"in which": "an atom of N moves 2.71 Å and the guest moves 1.79 Å", "its top over the lowest pair, eV": {"r²SCAN": 3.42, "PBEsol": 3.0, "RPBE": 2.86, "optB86b-vdW": 2.97}}, "directions": "That barrier is for travel within the (0 0 1) plane or any equivalent. No way in all three dimensions was established. A vacancy that goes further than 4.8 Å from the guest wasn't tried, and might open more directions at that barrier.", "agreement": "r²SCAN, PBEsol, RPBE and optB86b-vdW put the migration barrier from 2.86 to 3.42 eV, a spread of 16% of r²SCAN's value."}, "rates": {"about": "Each is log₁₀ of a rate in s⁻¹, as ν exp(−E/kT) with that functional's energy. ν is 7.5 THz, the frequency in a sine-shaped well of the limiting hop's r²SCAN height, length and mass. That leaves out the entropy and the number of equivalent hops, which can add two or more decades, and an error of 0.1 eV is 0.75 decades at 400 °C.", "one pair's passages over the highest saddle": {"100 °C": {"r²SCAN": -33.3, "PBEsol": -27.7, "RPBE": -25.7, "optB86b-vdW": -27.2}, "400 °C": {"r²SCAN": -12.7, "PBEsol": -9.6, "RPBE": -8.5, "optB86b-vdW": -9.3}, "800 °C": {"r²SCAN": -3.2, "PBEsol": -1.2, "RPBE": -0.5, "optB86b-vdW": -1.1}}}, "the lowest form, in r²SCAN": {"form": "The guest lies off the sites, 1.09 Å from the nearest. Empty sites: N (1.1 Å from the guest), N (1.8 Å from the guest).", "guest's nearest atoms' distances, Å": {"N": [1.96], "V": [2.07, 2.07, 2.16, 2.16, 2.5, 2.5]}, "guest's Bader charge, e": -1.07, "guest's Bader volume, Å³": 13.8, "guest's moment, μB": 0.0, "relaxation volume, Å³": 9.5, "atoms around the guest (x y z from it, Å)": "N 0.38 -1.92 0.00; V 0.41 1.42 1.45; V 0.41 1.42 -1.45; V -1.05 -1.24 1.43; V -1.05 -1.24 -1.43; V 1.77 -1.15 1.34; V 1.77 -1.15 -1.34; N 0.40 2.83 0.00; N -0.99 0.47 2.65; N -0.99 0.47 -2.65; V -2.33 1.25 1.34; V -2.33 1.25 -1.34; N -2.34 -1.93 0.00; N 1.76 0.48 2.62; N 1.76 0.48 -2.62; N 0.38 -1.92 2.66; N 0.38 -1.92 -2.66"}, "the highest saddle, in r²SCAN": {"on a hop in which": "an atom of N moves 2.71 Å and the guest moves 1.79 Å", "guest's nearest atoms' distances, Å": {"V": [2.13, 2.13, 2.22, 2.22, 2.22, 2.22], "N": [2.66, 2.66, 2.68, 2.76, 2.76]}, "guest's Bader charge, e": -0.76, "guest's Bader volume, Å³": 12.0, "guest's moment, μB": 0.0, "relaxation volume, Å³": 11.7, "atoms around the guest (x y z from it, Å)": "V -1.34 0.77 1.47; V -1.34 0.77 -1.47; V 0.12 -1.74 1.37; V 1.57 0.76 1.37; V 1.57 0.76 -1.38; V 0.12 -1.74 -1.38; N 0.14 -0.08 2.66; N 0.14 -0.08 -2.66; N -2.32 1.34 0.00; N -1.24 -2.46 0.00; N 1.51 2.31 0.00; N 2.87 -0.05 0.00; N 1.48 -2.46 0.00; V -2.58 -1.70 1.33; V 0.18 3.09 1.33; V -2.58 -1.70 -1.34; V 0.18 3.09 -1.34"}, "path": {"about": "Energies here are r²SCAN's with the quicker settings, over form A, which is the lowest with the final ones. These hops can be repeated without end, and each round advances the guest by 2.36 Å along [1 -1 0] on average.", "forms": {"A": {"energy, eV": 0.0, "form": "The guest lies off the sites, 1.09 Å from the nearest. Empty sites: N (1.1 Å from the guest), N (1.8 Å from the guest)."}}, "hops": [{"from": "A", "to": "A", "in which": "an atom of N moves 2.71 Å and the guest moves 1.79 Å", "top, eV": 3.39}, {"from": "A", "to": "A", "in which": "an atom of N moves 2.77 Å", "top, eV": 2.7}, {"from": "A", "to": "A", "in which": "the guest moves 0.76 Å", "top, eV": 0.09}]}, "notes_on_the_results": {"doubts": ["The search stopped with hops still untried that might give a lower path."]}, "run_times": ["r²SCAN relaxation of the perfect supercell, in our DFT code (128 atoms): 50 s on 16 vCPUs (AMD EPYC).", "r²SCAN single points at the full cutoff, on the fine mesh with a search for lower electronic states, and on the coarse mesh, in our DFT code, 5 runs (127 to 128 atoms): 336 to 2,371 s each on 32 vCPUs (AMD EPYC, AMD EPYC 9755).", "single points in PBEsol, RPBE, optB86b-vdW, in our DFT code, 3 runs (127 to 128 atoms): 97 to 314 s each on 8 vCPUs (AMD EPYC, Intel Xeon).", "relaxations of a reference crystal or molecule in each functional, in our DFT code, 8 runs (1 to 2 atoms): 7 to 26 s each on 8 vCPUs (AMD EPYC).", "a search for forms and paths with the learned potential PET-OMat-S 1.0, which only proposes structures (127 atoms): 1,033 s on 8 vCPUs (Intel Xeon).", "a stretch of the search for the lowest path, which is many r²SCAN relaxations and elastic bands, in our DFT code, 6 runs (127 atoms): 1,818 to 6,345 s each on 16 vCPUs (AMD EPYC, Intel Xeon).", "single points in PBEsol, RPBE, optB86b-vdW, in our DFT code (127 atoms): 32 s on one H100.", "single points in HSE06, in our DFT code (127 atoms): 279 s on one H100.", "a search for single sites' forms with the learned potential PET-OMat-S 1.0, which only proposes structures, 2 runs (127 to 128 atoms): 86 to 530 s each on 4 vCPUs (AMD EPYC).", "r²SCAN relaxations of one site, in our DFT code, 2 runs (127 to 128 atoms): 49 to 131 s each on 8 vCPUs (AMD EPYC)."]}